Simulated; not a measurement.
{"formula": "PtSe2O5", "space_group": "C2/c", "property": "band gap under pressure", "method": {"name": "r²SCAN+rVV10, from cells of slightly less and more volume with the shape and atoms relaxed, at 0 K", "program": "dft", "known_error": "In our tests of r²SCAN on nine mostly stiff crystals without moments, the gap's dE/d ln V was on average 1.0 eV from the measured one and its dE/dP 7 meV per GPa, though a soft crystal's error per GPa can be many times that."}, "notes": ["Its molecules, chains or layers are only weakly bound to one another, so the modulus, and any slope per GPa, is rough.", "The slopes leave out spin–orbit coupling, which can change them.", "The remaining notes are on the crystal's structure and ground state.", "In our tests on compounds of Rh, Ir, Pd, Pt or Au with oxygen or a halogen, the gap in r²SCAN+rVV10 was typically 30 to 50% narrower than HSE06's, which may itself be too wide."], "values": {"gap_slope_with_pressure_meV_per_GPa": -85.3, "gap_slope_with_log_volume_eV": 2.32, "least_direct_gap_slope_with_log_volume_eV": 2.32, "hydrostatic_bulk_modulus_GPa": 27.2}, "structure": {"cell": {"a": 12.018, "b": 5.822, "c": 6.81, "beta": 104.12}, "sites": [["Pt", "4a", 0, 0, 0], ["Se", "8f", 0.1394, 0.3964, 0.308], ["O", "4e", 0, 0.5265, 0.25], ["O", "8f", 0.1289, 0.2248, 0.1043], ["O", "8f", 0.1285, 0.2261, 0.5057]], "relaxed_in": "r²SCAN+rVV10", "starting_structure": "a guess, made by putting other elements into another crystal's structure, and relaxing or resizing it with learned potentials"}, "ground_state": {"method": "r²SCAN+rVV10", "program": "dft", "energy_above_hull_meV_per_atom": 68, "band_gap_eV": 1.2, "band_gap_with_spin_orbit_eV": 1.13, "magnetic_order": "none"}, "notes_on_the_results": {"notes": ["With 2% less and more volume (steps of 0.02 in ln V), and the shape and atoms relaxed, the pressure changes by +0.59 and −0.49 GPa, which is a bulk modulus of 27.2 GPa. Each 1% of volume changes a by 0.32%, b by 0.29% and c by 0.33%, and the angles too.", "The r²SCAN+rVV10 gap changes by −46 meV when squeezed and by +47 meV when stretched, so dE/d ln V is 2.32 eV and dE/dP is −85.3 meV per GPa.", "The gap stays direct, so the least direct gap has nearly the same slope."]}, "run_times": {"this_property": ["r²SCAN+rVV10 relaxation in a fixed cell, 9 runs (16 atoms, 192 k-points): from 10 s (1 step) to 22 s (5 steps) on 16 vCPUs (AMD EPYC), summing to 2.4 min.", "r²SCAN+rVV10 single point with band energies, 3 runs (16 atoms, 48 k-points): from 8 s (bands at 48 k-points) to 11 s (bands at 61 k-points) on 16 vCPUs (AMD EPYC), summing to 28 s.", "Together these used 46 vCPU-minutes."]}}